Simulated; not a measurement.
{"formula": "LiCaP3O9", "space_group": "P-1", "property": "vacancy", "of": {"defect": "Li vacancy", "charge": 0}, "method": {"name": "r²SCAN supercell, relaxed in a fixed cell", "program": "dft", "known_error": "In 25 pure metals the vacancy's energy was 0.3 eV from the measured one on average and up to 1.1 eV off, and five vacancies other than O's in compounds with a gap were 0.2 to 1.1 eV too low; no alloy or metallic compound was checked, and of magnetic compounds only two oxides, whose O vacancies were 0.3 and 0.9 eV too high."}, "notes": ["It is in a supercell of 112 atoms that repeats every 11.4 Å.", "In the compound the chemical potential of Li is at most its element's, and wherever it is lower, the vacancy costs less by as much.", "Only the neutral defect was calculated, though in a crystal with a gap a charged one may cost less.", "The remaining notes are on the crystal's structure and ground state.", "The gap in r²SCAN is typically 20 to 30% too narrow, by our tests."], "caution": "Some of these results are doubtful; see the notes after them.", "values": {"formation_energy_with_its_atom_put_in_its_element_eV": 6.56, "the_same_with_no_atom_moved_eV": 6.82, "element_as": "bcc Li (space group Im-3m)", "change_of_net_moment_muB": 1.0}, "structure": {"cell": {"a": 6.671, "b": 6.943, "c": 7.354, "alpha": 83.59, "beta": 81.11, "gamma": 81.9}, "sites": [["Li", "2i", 0.0332, 0.1662, 0.1743], ["Ca", "2i", 0.4831, 0.776, 0.8577], ["P", "2i", 0.0998, 0.6139, 0.212], ["P", "2i", 0.2821, 0.8443, 0.4482], ["P", "2i", 0.3495, 0.2924, 0.7705], ["O", "2i", 0.1382, 0.7602, 0.0498], ["O", "2i", 0.1376, 0.3628, 0.7031], ["O", "2i", 0.1652, 0.4028, 0.1917], ["O", "2i", 0.1829, 0.6691, 0.39], ["O", "2i", 0.2248, 0.8535, 0.6513], ["O", "2i", 0.2527, 0.022, 0.3174], ["O", "2i", 0.344, 0.1149, 0.9065], ["O", "2i", 0.4382, 0.4532, 0.8353], ["O", "2i", 0.4769, 0.2378, 0.5752]], "relaxed_in": "r²SCAN", "starting_structure": "a measured one from the Crystallography Open Database"}, "ground_state": {"method": "r²SCAN", "program": "dft", "energy_above_hull_meV_per_atom": 0, "magnetic_order": "none"}, "notes_on_the_results": {"notes": ["Relaxing moves the nearest atoms: 4 O by 0.09 to 0.21 Å outwards.", "The crystal's gap in r²SCAN is 6.56 eV, and the vacancy leaves 1.0 empty states about 0.1 eV above the valence band.", "Many real oxides, nitrides and halides trap a hole on one or two anions beside a cation's vacancy, and a functional without exact exchange tends to spread it. So such a vacancy's empty levels may lie much deeper in the gap, and nothing here shows that it is a shallow acceptor.", "A learned potential (PET-OMat) gave DFT its first guess. It also pushed the atoms around this vacancy to look for other minima, and the lowest that it reached in that way led DFT to the same energy as another starting structure."]}, "run_times": {"this_property": ["The learned potential PET-OMat, relaxations of a supercell with a vacancy (111 atoms, 1 defect position): 3.4 min on 16 vCPUs (Intel Xeon).", "r²SCAN relaxation in a fixed cell, 5 runs (8 k-points): from 49 s (112 atoms, 7 steps) to 9.1 min (111 atoms, spin-polarised, 9 steps) on 16 vCPUs, summing to 16 min.", "r²SCAN single point, 9 runs: from 7 s (28 atoms, 32 k-points) to 3.9 min (111 atoms, 8 k-points, spin-polarised) on 16 vCPUs, summing to 13 min.", "Together these used 8.5 vCPU-hours.", "Its runs, timed or not, include those on the perfect crystal, but not any shared ones behind its element's energy."]}}